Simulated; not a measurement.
{"formula": "SrRhGeN", "space_group": "P4/nmm", "property": "Bader charges", "method": {"name": "r²SCAN, with Bader's analysis of the density", "program": "our DFT code", "known_error": "In our tests on over 100 crystals, our DFT code's and VASP's mean charges of an element differed by 0.01 e in the median, and by about 0.3 e at most, in perchlorates, where our DFT code's match a calculation with all the electrons."}, "notes": ["A Bader charge is not an oxidation state: in a salt it's usually smaller, and in an alloy it also counts how the atoms share the space.", "Our own script averages the atoms' charges, and gives any maximum of the density on a bond between two like atoms of a non-metal or metalloid to those atoms.", "Electrons between the atoms, as in an electride, count as an atom's unless the density has a maximum there."], "structure": {"origin_choice": 2, "cell": {"a": 4.023, "c": 8.781}, "sites": [["Sr", "2c", 0.25, 0.25, 0.3561], ["Rh", "2a", 0.75, 0.25, 0], ["Ge", "2c", 0.25, 0.25, 0.8472], ["N", "2c", 0.25, 0.25, 0.6418]], "relaxed_in": "r²SCAN", "starting_structure": "a calculated one from the Alexandria database"}, "values": {"mean_charges_e": {"Sr": 1.51, "Rh": -0.56, "Ge": 0.76, "N": -1.71}, "mean_basin_volumes_Å3": {"Sr": 18.2, "Rh": 19.7, "Ge": 13.8, "N": 19.4}}, "ground_state": {"method": "r²SCAN", "program": "our DFT code", "energy_above_hull_meV_per_atom": 0, "magnetic_order": "none"}, "run_times": {"this_property": ["Our DFT code, r²SCAN single point with Bader charges (8 atoms, 576 k-points): 30 s on 4 vCPUs (AMD EPYC)."]}}